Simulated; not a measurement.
{"title": "On bare anatase TiO₂(101), SOCl₂ hands one Cl to one Ti atom, while the rest of it bonds to an O atom", "sort": "barrier of a ligand's transfer to an oxide", "process": "A model of a step in thermal atomic layer etching. Materials and reagents are varied systematically, so this pair needn't be a known or workable etch.", "equation": "O* + SOCl₂ → O–SOCl* + Cl*", "notation": "A star marks what is bound to the surface. Each gas is the one written molecule, though some would condense or form dimers, as those of Al and Ga do strongly.", "surface": "bare anatase TiO₂(101). The reacting atom is one of the top Ti atoms, chosen for its low coordination. It starts with 5 O as neighbours. Only paths that hand the ligand to that atom were searched.", "series": [{"series": "On oxides, SOCl₂ hands one Cl to a metal atom, while the rest of it bonds to an O atom", "what_changes": "the surface", "here": "bare anatase TiO₂(101)"}, {"series": "On bare anatase TiO₂(101), a reagent hands one Cl to one Ti atom, while the rest of it bonds to an O atom", "what_changes": "the reagent", "here": "SOCl₂"}], "method": {"slab": "The slab was cut from the bulk crystal, with 4 corrugated layers, of which the lowest is held. Its back is bare and relaxed. For this record DFT relaxed all but the 48 held atoms of the slab's 192 (Ti₆₄O₁₂₈), in a periodic cell of 12.73 by 12.73 Å at 107° (1.55 nm²) that is 30 Å high.", "dft": "Plane-wave PAW DFT, with a cutoff of 540 eV (around which the plane waves fade out), the Γ point alone, Gaussian smearing of 0.02 eV and a dipole correction. Each gas is one molecule in a box, at the same cutoff. Structures were converged on r²SCAN+rVV10's own forces, to 0.03 eV/Å unless a doubt says otherwise, by our optimiser, in which a learned potential only chooses the next point. Each energy is then a single point with a search for lower electronic states, magnetic ones included. The values in HSE06-D3(BJ), rev-vdW-DF2, RPBE and ωB97M-V are such single points on r²SCAN+rVV10's structures, and not those methods' own minima or saddles. RPBE has no dispersion term, so can put a state that dispersion binds, as it does a large adsorbed molecule, far too high.", "search": "Paths were searched with the potential PET-MAD (PET-MAD-S 1.6, learned from r²SCAN without spin), with D3(BJ) added. From 16 choices of reacting atoms it relaxed 202 poses with the bonds half made, tried to climb from 33 of them to saddles, and drove the bonds from 20 other starts, and found 36 paths, repeats included. The choices were of these sorts: S goes to a bridging O of the same Ti atom; S goes to a bridging O that isn't bonded to that Ti atom. 5 of the lowest paths were then tried in DFT. The record gives one that runs downhill from the gas if there is one, and otherwise the lowest, preferring those without side reactions. Each saddle has a negative curvature in DFT, and was followed down on both sides. A lower path, or another reaction altogether, may exist. Any barrier between the gas and the path's start wasn't searched for in DFT.", "zero_point_terms": "They are harmonic, from the vibrations of 13 atoms at and around the reacting bonds, with all the others held.", "warnings": "The optimiser's points go through the program's interface for dynamics, which can warn of a trajectory's energy whenever the search jumps to an unrelated structure. A real change of electronic state at a given structure shows against its single point, and is then listed as a doubt."}, "known_errors": ["This sort of step hasn't been checked against measurements on surfaces.", "A search with twice the effort and another seed led DFT to a highest saddle or a product over 0.1 eV lower in 8 of 28 repeated cases (by up to 1.19 eV), and to another sort of outcome in 3. On bare oxides alone, it found a lower one in 4 of 7. A finer k-mesh changed 14 cases' energies by 0.003 eV on average (0.4% of their mean size), and by at most 0.01.", "Molecules and crystals passed our check of the changes between like cases, against measured or tabulated enthalpies, which include the vibrations that these energies lack. r²SCAN+rVV10's mean errors, with their shares of the enthalpies' mean size, were 0.17 eV (5%) for 19 sublimations of halides, 0.10 eV (9%) for 13 gaseous dimers and adducts, 0.31 eV (33%) for 9 gas reactions that each exchange two to four F for Cl (half of it from InF₃ alone) and 0.33 eV (35%) for 4 reactions that form gaseous acetylacetonates. In the first two groups its values mostly lie above the enthalpies. On r²SCAN+rVV10's structures the four shares were 4, 8, 50 and 52% in HSE06-D3(BJ); 11, 10, 39 and 46% in rev-vdW-DF2; 43, 42, 41 and 53% in RPBE; 4, 5, 35 and 24% in ωB97M-V.", "Energies are electronic ones, extrapolated to no smearing, with no zero-point, thermal or entropy terms and no spin–orbit coupling. They hold for this slab and coverage, and the slab's size wasn't varied for this case.", "Products in which the halogen has also taken the site of one of the surface's O weren't sought, so the series leave out the few that turned up. "], "reacting_bonds": {"site_and_mechanism": "S goes to a bridging O that isn't bonded to that Ti atom", "bonds_to_form": ["Cl196–Ti181", "S193–O191"], "bonds_to_break": ["S193–Cl196"]}, "outcome": "One saddle was found on the path.", "values": [{"quantity": "barrier", "definition": "The energy of the saddle less that of the adsorbed complex. The path itself starts 0.04 eV above the latter, and no barrier between those two was calculated.", "eV": {"r²SCAN+rVV10": 0.44, "HSE06-D3(BJ)": 0.55, "rev-vdW-DF2": 0.42, "RPBE": 0.89, "ωB97M-V": 0.72}, "agreement": "The slab's 4 methods with dispersion span 0.30 eV, or 68% of r²SCAN+rVV10's value.", "zero_point_term_to_add_eV": {"r²SCAN+rVV10": -0.03}}, {"quantity": "saddle's energy from the gas", "definition": "The energy of the saddle less that of the reactants apart. It's negative where the saddle lies below the gas's level.", "eV": {"r²SCAN+rVV10": -0.38, "HSE06-D3(BJ)": -0.35, "rev-vdW-DF2": -0.25, "RPBE": 0.97, "ωB97M-V": -0.17}, "agreement": "The slab's 4 methods with dispersion agree on the sign, and span 0.21 eV, or 55% of r²SCAN+rVV10's value. RPBE, without dispersion, has the opposite sign to r²SCAN+rVV10.", "zero_point_term_to_add_eV": {"r²SCAN+rVV10": -0.01}}, {"quantity": "reverse barrier", "definition": "The energy of the saddle less that of the path's end.", "eV": {"r²SCAN+rVV10": 0.96, "HSE06-D3(BJ)": 1.12, "rev-vdW-DF2": 0.79, "RPBE": 1.04, "ωB97M-V": 1.21}, "agreement": "The slab's 4 methods with dispersion span 0.42 eV, or 44% of r²SCAN+rVV10's value.", "zero_point_term_to_add_eV": {"r²SCAN+rVV10": -0.03}}, {"quantity": "largest rise", "definition": "Each method's own largest rise from one state to a later one, between the reactants and the products, among the states that it calculated. In r²SCAN+rVV10 it's from the adsorbed complex to the saddle.", "eV": {"r²SCAN+rVV10": 0.44, "HSE06-D3(BJ)": 0.55, "rev-vdW-DF2": 0.42, "RPBE": 0.97, "ωB97M-V": 0.72}, "agreement": "The slab's 4 methods with dispersion span 0.30 eV, or 68% of r²SCAN+rVV10's value.", "zero_point_term_to_add_eV": {"r²SCAN+rVV10": -0.03}}, {"quantity": "adsorption energy", "definition": "The energy of the adsorbed complex less that of the reactants apart. It's negative where the gas binds, before it reacts. Only places near the reacting sites were searched.", "eV": {"r²SCAN+rVV10": -0.82, "HSE06-D3(BJ)": -0.9, "rev-vdW-DF2": -0.66, "RPBE": 0.09, "ωB97M-V": -0.89}, "agreement": "The slab's 4 methods with dispersion agree on the sign, and span 0.24 eV, or 29% of r²SCAN+rVV10's value. RPBE, without dispersion, has the opposite sign to r²SCAN+rVV10.", "zero_point_term_to_add_eV": {"r²SCAN+rVV10": 0.03}}, {"quantity": "reaction energy", "definition": "The energy of the path's end less that of the reactants apart. It's negative where the step releases energy. The product is the minimum in which this path ends, and may not be the lowest.", "eV": {"r²SCAN+rVV10": -1.35, "HSE06-D3(BJ)": -1.47, "rev-vdW-DF2": -1.04, "RPBE": -0.07, "ωB97M-V": -1.38}, "agreement": "The slab's 4 methods with dispersion agree on the sign, and span 0.43 eV, or 32% of r²SCAN+rVV10's value. RPBE, without dispersion, has the same sign as r²SCAN+rVV10.", "zero_point_term_to_add_eV": {"r²SCAN+rVV10": 0.02}}, {"quantity": "reaction energy to the lowest product found", "definition": "The same equation's energy, to the lowest product of a separate search over sites and conformers, which a learned potential proposed and DFT relaxed. No path to that product was calculated. This case's series take this value. Its route or site: S goes to a bridging O of the same Ti atom. In it Ti181 is bonded to O164, O149, O173, O175 and Cl195; O189 is bonded to S193 and Ti157; S193 is bonded to O194, O189 and Cl196; Cl195 is bonded to Ti181.", "eV": {"r²SCAN+rVV10": -2.0, "HSE06-D3(BJ)": -2.08, "rev-vdW-DF2": -1.58, "RPBE": -0.39, "ωB97M-V": -2.07}, "agreement": "The slab's 4 methods with dispersion agree on the sign, and span 0.50 eV, or 25% of r²SCAN+rVV10's value. RPBE, without dispersion, has the same sign as r²SCAN+rVV10."}], "rate_constants": {"about": "log₁₀ of rates in s⁻¹ over one saddle at one site, by harmonic transition-state theory. Each takes its method's energies, and r²SCAN+rVV10's quantum vibrations of the atoms that the zero-point terms cover, with those under 50 cm⁻¹ raised to that. The spread is that of the methods with dispersion. It isn't the whole error, since tunnelling, other paths, anharmonic motion and the other atoms' entropy are left out. None is given where a barrier is too low for the theory, or from a molecule that the method binds by under 3kT. They haven't been checked against measurements, and aren't rates of growth or etching.", "tables": [{"of": "From the gas over the saddle. It's for a free site and an ideal gas at 1 Torr, and holds while adsorbed molecules mostly desorb again. None is given where they would mostly fill the site.", "rates": [{"celsius": 150, "log10_per_second": {"r²SCAN+rVV10": 4.2, "HSE06-D3(BJ)": 3.9, "rev-vdW-DF2": 2.6, "RPBE": -11.9, "ωB97M-V": 1.7}, "spread_in_decades": 2.5}, {"celsius": 250, "log10_per_second": {"r²SCAN+rVV10": 3.5, "HSE06-D3(BJ)": 3.2, "rev-vdW-DF2": 2.2, "RPBE": -9.6, "ωB97M-V": 1.5}, "spread_in_decades": 2.0}, {"celsius": 350, "log10_per_second": {"r²SCAN+rVV10": 3.1, "HSE06-D3(BJ)": 2.8, "rev-vdW-DF2": 1.9, "RPBE": -7.9, "ωB97M-V": 1.3}, "spread_in_decades": 1.8}]}, {"of": "From the adsorbed complex over the saddle. The molecule can desorb instead, so this doesn't rank gases by how readily they react.", "rates": [{"celsius": 150, "log10_per_second": {"r²SCAN+rVV10": 7.2, "HSE06-D3(BJ)": 5.8, "rev-vdW-DF2": 7.4, "RPBE": null, "ωB97M-V": 3.8}, "spread_in_decades": 3.6}, {"celsius": 250, "log10_per_second": {"r²SCAN+rVV10": 8.2, "HSE06-D3(BJ)": 7.0, "rev-vdW-DF2": 8.3, "RPBE": null, "ωB97M-V": 5.4}, "spread_in_decades": 2.9}, {"celsius": 350, "log10_per_second": {"r²SCAN+rVV10": 8.8, "HSE06-D3(BJ)": 7.9, "rev-vdW-DF2": 9.0, "RPBE": null, "ωB97M-V": 6.5}, "spread_in_decades": 2.5}]}, {"of": "Backwards from the path's end over the saddle.", "rates": [{"celsius": 150, "log10_per_second": {"r²SCAN+rVV10": 1.0, "HSE06-D3(BJ)": -0.8, "rev-vdW-DF2": 3.0, "RPBE": 0.1, "ωB97M-V": -2.0}, "spread_in_decades": 5.0}, {"celsius": 250, "log10_per_second": {"r²SCAN+rVV10": 3.2, "HSE06-D3(BJ)": 1.7, "rev-vdW-DF2": 4.8, "RPBE": 2.4, "ωB97M-V": 0.7}, "spread_in_decades": 4.1}, {"celsius": 350, "log10_per_second": {"r²SCAN+rVV10": 4.6, "HSE06-D3(BJ)": 3.4, "rev-vdW-DF2": 6.0, "RPBE": 4.0, "ωB97M-V": 2.6}, "spread_in_decades": 3.4}]}]}, "states": {"about": "All of these are r²SCAN+rVV10's, unless a key names another method. An atom's number is its place in the cell, and a bonded neighbour is any atom within about 1.3 times the sum of the covalent radii, which at a saddle can be a mere contact. Energies count from the surface before the step, with any arriving gas far away. An imaginary wavenumber is from DFT's curvature along a direction that the optimiser's model gave, so its size is a lower limit. Stiff vibrations are the harmonic ones above 1300 cm⁻¹, of the atoms around the reacting bonds alone. A slab's gap and edges are those of the whole thin slab at its k-points, surface states and underside included, so they aren't the material's own. Where a molecule has no bound empty level, its LUMO is a state of its box. The dipole is the whole cell's, and is positive where its positive end is on top.", "in_order": [{"state": "the surface before the step", "is": "a minimum", "bonded_neighbours_Å": {"Ti181": "O149 1.77, O189 1.82, O173 1.97, O175 1.97, O164 2.03", "O191": "Ti183 1.82, Ti159 1.84"}, "bader_charges_e": {"Ti181": 2.29, "O191": -1.04}, "gap_eV": {"r²SCAN+rVV10": 2.84, "HSE06-D3(BJ)": 3.98}, "band_edges_from_the_vacuum_eV": {"r²SCAN+rVV10": {"highest_filled": -7.83, "lowest_empty": -4.99}, "HSE06-D3(BJ)": {"highest_filled": -8.55, "lowest_empty": -4.58}}, "dipole_e_Å": 0.01}, {"state": "the arriving gas", "is": "a molecule of SOCl₂", "lengths_Å": {"S193–Cl196": 2.09}, "bonded_neighbours_Å": {"S193": "O194 1.44, Cl195 2.09, Cl196 2.09", "Cl196": "S193 2.09"}, "bader_charges_e": {"S193": 1.76, "Cl196": -0.27}, "homo_lumo_gap_eV": {"r²SCAN+rVV10": 4.44, "HSE06-D3(BJ)": 5.38}}, {"state": "the adsorbed complex", "is": "a minimum off the path, the lowest that was found with the gas whole, which may lie at another site", "energy_eV": -0.82, "lengths_Å": {"S193–Cl196": 2.07, "O194–Ti179": 2.29, "S193–Ti179": 3.55}, "bonded_neighbours_Å": {"Ti179": "O187 1.82, O147 1.82, O171 1.97, O173 1.97, O162 2.06, O194 2.29", "S193": "O194 1.46, Cl196 2.07, Cl195 2.07", "O194": "S193 1.46, Ti179 2.29", "Cl196": "S193 2.07"}, "bader_charges_e": {"Ti179": 2.33, "S193": 1.78, "O194": -1.31, "Cl196": -0.24, "sum over the atoms from the gas": -0.01}, "gap_eV": {"r²SCAN+rVV10": 2.82, "HSE06-D3(BJ)": 3.94}, "dipole_e_Å": 0.13, "other_bonds_since_the_reactants": "Ti179–O194 formed"}, {"state": "the path's start", "is": "a minimum", "energy_eV": -0.78, "lengths_Å": {"Cl196–Ti181": 2.91, "S193–O191": 3.06, "S193–Cl196": 2.15}, "other_bonds_since_the_reactants": "Ti183–Cl195 formed"}, {"state": "the saddle", "is": "a saddle", "energy_eV": -0.38, "lengths_Å": {"Cl196–Ti181": 2.51, "S193–O191": 2.09, "S193–Cl196": 2.6}, "angles_deg": {"S193–Cl196–Ti181": 80, "Cl196–S193–O191": 141}, "imaginary_wavenumber_per_cm": 190, "stiff_vibrations_per_cm": [1315], "bonded_neighbours_Å": {"Ti181": "O189 1.85, O149 1.88, O173 1.94, O175 2.00, O164 2.05, Cl196 2.51", "O191": "Ti159 1.93, Ti183 1.94, S193 2.09", "S193": "O194 1.42, O191 2.09, Cl195 2.17", "Cl196": "Ti181 2.51"}, "bader_charges_e": {"Ti181": 2.32, "O191": -1.06, "S193": 1.9, "Cl196": -0.51, "sum over the atoms from the gas": -0.11}, "gap_eV": {"r²SCAN+rVV10": 2.46, "HSE06-D3(BJ)": 3.4}, "dipole_e_Å": -0.24, "other_bonds_since_the_reactants": "Ti183–Cl195 formed"}, {"state": "the path's end", "is": "a minimum", "energy_eV": -1.35, "lengths_Å": {"Cl196–Ti181": 2.24, "S193–O191": 1.54, "S193–Cl196": 4.2}, "bonded_neighbours_Å": {"Ti181": "O189 1.82, O173 1.97, O175 1.99, O149 2.09, O164 2.13, Cl196 2.24", "O191": "S193 1.54, Ti183 2.15, Ti159 2.17", "S193": "O194 1.43, O191 1.54, Cl195 2.33", "Cl196": "Ti181 2.24"}, "bader_charges_e": {"Ti181": 2.3, "O191": -1.36, "S193": 2.33, "Cl196": -0.55, "sum over the atoms from the gas": 0.14}, "gap_eV": {"r²SCAN+rVV10": 2.5, "HSE06-D3(BJ)": 3.47}, "dipole_e_Å": -0.31, "other_bonds_since_the_reactants": "Ti183–Cl195 formed"}]}, "structures": {"about": "Positions in Å of the reacting groups and the atoms that hold them, with the vacuum along +z. The minima and saddles are r²SCAN+rVV10's. The slab is periodic in its plane, so two bonded atoms may be printed a cell apart.", "the path's start": "O149 3.99 8.72 16.44; Ti159 4.79 12.88 17.40; O164 6.35 7.03 17.38; O173 4.07 6.36 18.15; O175 6.29 9.43 18.06; Ti181 4.78 8.17 17.95; Ti183 7.04 11.25 17.95; O189 3.50 9.17 18.82; O191 5.72 12.17 18.82; S193 5.58 9.95 20.92; O194 5.25 10.19 22.29; Cl195 7.66 10.42 20.69; Cl196 5.74 7.82 20.68", "the saddle": "O149 3.96 8.72 16.49; Ti159 4.73 12.89 17.35; O164 6.33 7.04 17.39; O173 4.04 6.36 18.14; O175 6.26 9.47 17.97; Ti181 4.76 8.16 18.10; Ti183 7.12 11.24 17.90; O189 3.43 9.23 18.82; O191 5.65 12.09 18.85; S193 5.31 10.57 20.26; O194 4.69 11.18 21.38; Cl195 7.46 10.68 20.56; Cl196 5.45 7.99 20.50", "the path's end": "O149 3.96 8.75 16.53; Ti159 4.66 12.97 17.19; O164 6.31 7.05 17.35; O173 4.01 6.37 18.11; O175 6.26 9.46 18.03; Ti181 4.79 8.15 18.35; Ti183 7.16 11.14 17.95; O189 3.43 9.22 18.90; O191 5.62 12.23 18.99; S193 5.44 11.87 20.48; O194 5.53 13.06 21.29; Cl195 7.54 10.87 20.47; Cl196 5.55 7.67 20.41"}, "run_times": ["search for a molecule's low forms with the learned potential OrbMol-v2 (4 atoms): 10 s on 8 vCPUs (AMD EPYC).", "search for the step's paths with the learned potential PET-MAD and D3(BJ) (196 atoms): 6,360 s on 16 vCPUs (AMD EPYC).", "r²SCAN+rVV10 relaxation, with the learned potential PET-MAD choosing the steps, 7 runs (192 to 196 atoms): 95 to 228 s each on 16 vCPUs (AMD EPYC, Intel Xeon).", "r²SCAN+rVV10 single point, with a search for lower electronic states, 10 runs (192 to 196 atoms): 218 to 471 s each on 16 vCPUs (AMD EPYC, Intel Xeon).", "r²SCAN+rVV10 relaxation of a molecule in the DFT code, with the learned potential PET-MAD choosing the steps (4 atoms): 15 s on 8 vCPUs (AMD EPYC).", "r²SCAN+rVV10 single point of a molecule in the DFT code, with a search for lower electronic states (4 atoms): 20 s on 8 vCPUs (AMD EPYC).", "r²SCAN+rVV10 search for saddles and their ends in the DFT code, with the learned potential PET-MAD choosing the steps (196 atoms): 1,703 s on 16 vCPUs (AMD EPYC).", "search for the lowest product with the learned potential PET-MAD and D3(BJ) (196 atoms): 564 s on 16 vCPUs (Intel Xeon).", "rev-vdW-DF2 single point, with a search for lower electronic states, 2 runs (192 to 196 atoms): 106 to 202 s each on 16 vCPUs (AMD EPYC).", "RPBE single point, with a search for lower electronic states, 2 runs (192 to 196 atoms): 157 to 185 s each on 16 vCPUs (Intel Xeon).", "HSE06-D3(BJ) single point, with a search for lower electronic states (196 atoms): 1,407 s on 16 vCPUs (Intel Xeon).", "ωB97M-V single point, with a search for lower electronic states (196 atoms): 4,010 s on 16 vCPUs (AMD EPYC).", "rev-vdW-DF2 single point of a molecule in the DFT code, with a search for lower electronic states (4 atoms): 13 s on 8 vCPUs (AMD EPYC).", "RPBE single point of a molecule in the DFT code, with a search for lower electronic states (4 atoms): 8 s on 8 vCPUs (AMD EPYC).", "HSE06-D3(BJ) single point of a molecule in the DFT code, with a search for lower electronic states (4 atoms): 15 s on 8 vCPUs (AMD EPYC).", "ωB97M-V single point of a molecule in the DFT code, with a search for lower electronic states (4 atoms): 36 s on 8 vCPUs (AMD EPYC).", "HSE06-D3(BJ) single point, with a search for lower electronic states (192 atoms): 31 s on one H200.", "ωB97M-V single point, with a search for lower electronic states (192 atoms): 48 s on one H200.", "rev-vdW-DF2 single points on 3 structures in the DFT code, with a search for lower electronic states (196 atoms): 955 s on 16 vCPUs (Intel Xeon).", "RPBE single points on 3 structures in the DFT code, with a search for lower electronic states (196 atoms): 222 s on 16 vCPUs (AMD EPYC).", "HSE06-D3(BJ) single points on 3 structures in the DFT code, with a search for lower electronic states (196 atoms): 66 s on one H200.", "ωB97M-V single points on 3 structures in the DFT code, with a search for lower electronic states (196 atoms): 169 s on one H200.", "r²SCAN+rVV10 force constants by finite differences in the DFT code, 4 runs (192 to 196 atoms): 998 to 1,829 s each on 16 vCPUs (AMD EPYC).", "r²SCAN+rVV10 force constants by finite differences in the DFT code (4 atoms): 59 s on 8 vCPUs (AMD EPYC)."]}